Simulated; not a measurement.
{"reaction": "RuCpI(CO)2 → RuI(CO)2 + Cp", "what": "Loss of Cp from dicarbonyl(cyclopentadienyl)iodoruthenium as a radical, in the gas", "ligands": {"Cp": "cyclopentadienyl", "CO": "carbonyl"}, "about": "Each species is calculated as one uncharged molecule in vacuum, in its lowest form found, whatever its form in a real solid, liquid or vapour. Molecules are chosen to fill series, and some have never been made.", "series": ["Loss of Cp from RuCp(CO)2Z as a radical, in the gas"], "method": {"program": "The DFT code, in Gaussian basis sets, with all electrons and scalar relativity (X2C).", "structures": "Shapes, conformers and spins were searched with the learned potential OrbMol-v2. The lowest few of each spin were then relaxed in PBE0-D3(BJ), which also gave the harmonic vibrations. That used x2c-TZVPPall on C and H, and the energies' basis on other atoms.", "energies": "Single points on those structures, each with a search for lower electronic states, in x2c-TZVPPall (quadruple zeta from K on) with added diffuse functions, and with no counterpoise correction. Open shells are unrestricted, and so is a singlet where that lowers it. Each species has the spin that is lowest in ωB97M-V, which is the main method. ωB97M(2) is a double hybrid. Its second-order term can fail badly for a partly filled d shell, above all in the first row.", "CCSD(T)": "On restricted Hartree–Fock orbitals, in x2c-TZVPPall, plus MP2's change on going to x2c-QZVPPall with added diffuse functions. Hf to Hg instead have cc-pwCVTZ-PP and cc-pwCVQZ-PP, with core potentials. The valence is correlated, with any shells just under it, and the rest is frozen. It isn't extrapolated to a complete basis.", "thermal_terms": "An ideal gas at 1 bar, of rigid rotors with PBE0-D3(BJ)'s unscaled harmonic vibrations. The entropy of modes under about 100 cm⁻¹ is damped by Grimme's formula. Only one conformer counts, so entropies and free energies of floppy molecules are rough. All the methods share these terms, and the spin–orbit shift.", "charges_and_bond_orders": "Intrinsic charges and spin populations come from the DFT code's own form of intrinsic atomic orbitals, and bond orders are Wiberg–Mayer indices in similar orbitals.", "spin_orbit_coupling": "Its shift is that of self-consistent two-component PBE0, in a triple-zeta basis with spin–orbit core potentials on heavy atoms. A light degenerate radical has its first-order lowering instead, and a free F, Cl or Br atom has its hydride's shift plus that lowering (an atom's from the DFT code's built-in PBE atom)."}, "check_against_measurements": "This reaction counts as unchecked, as the check had too few cases like it. On 30 measured transition metals' bond enthalpies (nearly all to F, Cl or methyl, and none of them to Zr or Hf), ωB97M-V is off by a mean of 18 kJ/mol (4.8%), and passes the marks that were set beforehand.", "check_of_the_search": "Of 139 random reactions that were searched again, with 2.5 times the effort and other random starts, 0 of 263 species and 2 of 32 saddles came out over 4 kJ/mol lower. The largest fall in a barrier was 41 kJ/mol (13%). The reaction enthalpies moved by a mean of 0.1 kJ/mol (0.04%). That leaves out 1 whose repeat hadn't ended.", "doubts": ["Some of these results are doubtful; see the notes after them."], "products_less_reactants": {"enthalpy_at_298_K_kJ_per_mol": {"ωB97M-V": 373.3, "PBE0-D3(BJ)": 357.8, "r²SCAN-D4": 345.6, "ωB97M(2)": 419.9, "CCSD(T)": 394.8}, "agreement": "The 5 values agree on its sign. They span 74 kJ/mol, or 20% of ωB97M-V's.", "its_parts_kJ_per_mol": {"ωB97M-V electronic energy": 389.3, "spin–orbit shift": -0.3, "PBE0-D3(BJ) zero-point energy": -20.4, "heating to 298 K": 4.7}, "PBE0-D3(BJ)_entropy_at_298_K_J_per_mol_K": 221, "ωB97M-V_Gibbs_energy_at_1_bar_kJ_per_mol": {"298 K": 307, "500 K": 262, "700 K": 218}, "D3(BJ)_dispersion's_part_of_PBE0's_value_kJ_per_mol": 21.4}, "the_broken_bond_in_PBE0-D3(BJ)": {"ligand": "Cp", "binds": "by 5 of its 5 possible donor atoms", "distances_Å": {"Ru–C": [2.211, 2.211, 2.248, 2.248, 2.261]}, "sum_of_those_bonds'_orders": 1.31, "ligand's_intrinsic_charge_e": -0.17, "ligand's_Bader_charge_e": -0.09, "electronic_energy_to_part_the_unrelaxed_fragments_kJ_per_mol": 489, "their_relaxation_afterwards_kJ_per_mol": {"the rest": -97, "the ligand": -17}}, "ceilings_on_the_rate": {"method": "A rough ceiling, as no path was searched: the equilibrium constant, times the rate at which the two products would rejoin if every collision of hard spheres 5 Å across did so, and at most kT/h. A barrier to rejoining, a change of spin or the need to line up makes the real rate lower, perhaps by powers of ten. It's the forward rate alone, in the high-pressure limit, so a small molecule at a reactor's pressure can be far slower, and a surface far faster. The rates aren't checked against measurements, and an error of 10 kJ/mol changes one 8-fold at 300 °C. The methods share their entropies, whose error can be tenfold too, and isn't in the spread.", "200 °C": {"log10_of_the_rate_per_s": {"PBE0-D3(BJ)": -18.2, "r²SCAN-D4": -16.9, "ωB97M(2)": -25.1, "CCSD(T)": -22.3}, "spread_across_methods_in_powers_of_ten": 8.2, "in_ωB97M-V": {"set_by": "the products' parting", "ΔH_kJ_per_mol": 373, "log10_of_the_prefactor_of_exp(−ΔH/RT)_per_s": 21.3}}, "300 °C": {"log10_of_the_rate_per_s": {"PBE0-D3(BJ)": -11.3, "r²SCAN-D4": -10.2, "ωB97M(2)": -17.0, "CCSD(T)": -14.7}, "spread_across_methods_in_powers_of_ten": 6.8, "in_ωB97M-V": {"set_by": "the products' parting", "ΔH_kJ_per_mol": 372, "log10_of_the_prefactor_of_exp(−ΔH/RT)_per_s": 21.2}}, "400 °C": {"log10_of_the_rate_per_s": {"PBE0-D3(BJ)": -6.5, "r²SCAN-D4": -5.6, "ωB97M(2)": -11.3, "CCSD(T)": -9.4}, "spread_across_methods_in_powers_of_ten": 5.8, "in_ωB97M-V": {"set_by": "the products' parting", "ΔH_kJ_per_mol": 372, "log10_of_the_prefactor_of_exp(−ΔH/RT)_per_s": 21.1}}}, "species": [{"species": "RuCpI(CO)2", "name": "dicarbonyl(cyclopentadienyl)iodoruthenium", "formula": "C7H5IO2Ru", "spin": "singlet", "spins_tried": ["singlet", "triplet", "quintet"], "starts_relaxed": {"by the learned potential": 38, "by DFT, until clearly higher": 6}, "in_PBE0-D3(BJ)": {"bonds_to_the_centre": [{"ligand": "Cp", "count": 1, "binds": "by 5 of its 5 possible donor atoms", "distances_Å": {"Ru–C": [2.211, 2.211, 2.248, 2.248, 2.261]}, "sum_of_those_bonds'_orders": 1.31, "ligand's_intrinsic_charge_e": -0.17}, {"ligand": "I", "count": 1, "distances_Å": {"Ru–I": 2.69}, "bond_order": 0.58, "relaxed_force_constant_N_per_m": 143, "ligand's_intrinsic_charge_e": -0.36}, {"ligand": "CO", "count": 2, "distances_Å": {"Ru–C": 1.871}, "bond_order": 1.02, "relaxed_force_constant_N_per_m": 312, "ligand's_intrinsic_charge_e": -0.03}], "angles_degrees": {"C–Ru–C": [90], "C–Ru–Cp": [128], "C–Ru–I": [88], "Cp–Ru–I": [121]}, "centre's_charge_e": {"intrinsic": 0.59, "Bader": 0.74}, "dipole_moment_D": 5.81, "highest_filled_level_eV": -6.22, "orbital_gap_eV": 4.38, "zero_point_energy_kJ_per_mol": 271.3, "entropy_at_298_K_J_per_mol_K": 447, "strongest_harmonic_infrared_bands_[cm⁻¹,km/mol]": [[542, 39], [577, 74], [836, 57], [2105, 812], [2148, 692]], "atoms_Å": "Ru 0.000 0.000 0.000; C -2.139 -0.411 -0.378; C -1.578 -1.517 0.310; C -1.160 -1.069 1.601; C -1.467 0.310 1.693; C -2.071 0.728 0.482; H -2.558 -0.433 -1.372; H -1.498 -2.523 -0.070; H -0.700 -1.669 2.369; H -1.224 0.951 2.525; H -2.420 1.722 0.257; I 1.726 1.650 1.238; C 0.379 0.896 -1.598; O 0.563 1.437 -2.583; C 1.429 -1.168 -0.308; O 2.268 -1.916 -0.487"}}, {"species": "RuI(CO)2", "name": "dicarbonyliodoruthenium", "formula": "C2IO2Ru", "spin": "doublet", "⟨S²⟩_in_ωB97M-V": 0.754, "spins_tried": ["doublet", "quartet"], "starts_relaxed": {"by the learned potential": 22, "by DFT, until clearly higher": 11}, "in_PBE0-D3(BJ)": {"bonds_to_the_centre": [{"ligand": "I", "count": 1, "distances_Å": {"Ru–I": 2.579}, "bond_order": 0.62, "relaxed_force_constant_N_per_m": 166, "ligand's_intrinsic_charge_e": -0.47}, {"ligand": "CO", "count": 1, "distances_Å": {"Ru–C": 1.87}, "bond_order": 1.05, "relaxed_force_constant_N_per_m": 281, "ligand's_intrinsic_charge_e": -0.06}, {"ligand": "CO", "count": 1, "distances_Å": {"Ru–C": 1.817}, "bond_order": 1.26, "relaxed_force_constant_N_per_m": 380, "ligand's_intrinsic_charge_e": 0.01}], "angles_degrees": {"C–Ru–C": [87], "C–Ru–I": [113, 161]}, "centre's_charge_e": {"intrinsic": 0.51, "Bader": 0.71}, "centre's_intrinsic_spin_population": 1.08, "dipole_moment_D": 1.77, "highest_filled_level_eV": -7.18, "orbital_gap_eV": 3.3, "zero_point_energy_kJ_per_mol": 45.5, "entropy_at_298_K_J_per_mol_K": 382, "strongest_harmonic_infrared_bands_[cm⁻¹,km/mol]": [[212, 19], [545, 15], [653, 20], [2081, 979], [2149, 783]], "atoms_Å": "Ru 0.000 0.000 0.000; I -0.027 0.734 -2.472; C -0.580 -0.336 1.746; O -0.947 -0.535 2.807; C 1.617 -0.646 0.519; O 2.641 -1.047 0.823"}}, {"species": "Cp", "name": "cyclopentadienyl radical", "formula": "C5H5", "smiles": "[CH]1C=CC=C1", "spin": "doublet", "⟨S²⟩_in_ωB97M-V": 0.767}], "notes_on_the_results": {"doubts": ["The reaction energy by ωB97M(2) lies 47 kJ/mol outside the range of ωB97M-V, PBE0-D3(BJ) and r²SCAN-D4. Either side may be wrong, as where one determinant describes a species badly."]}, "run_times": ["search over shapes, conformers and spins, with the learned potential OrbMol-v2, 3 runs (6 to 16 atoms): 20 to 68 s each on 4 vCPUs (AMD EPYC, Intel Xeon).", "PBE0-D3(BJ) relaxations and vibrations, in the DFT code (16 atoms): 1,531 s on 8 vCPUs (AMD EPYC).", "single points in four functionals, with PBE0's charges and bond orders, in the DFT code (16 atoms): 352 s on 8 vCPUs (AMD EPYC).", "PBE0-D3(BJ) relaxations and vibrations, in the DFT code, 2 runs (6 to 10 atoms): 28 to 3,923 s each on 4 vCPUs (AMD EPYC).", "single points in four functionals, with PBE0's charges and bond orders, in the DFT code, 2 runs (6 to 10 atoms): 54 to 231 s each on 4 vCPUs (AMD EPYC).", "PBE0 single points without and with spin–orbit coupling, in the DFT code (16 atoms): 33 s on 8 vCPUs (AMD EPYC).", "CCSD(T) in a triple-zeta basis, and MP2 in a quadruple-zeta one, in the DFT code (16 atoms): 26 s on one H200.", "PBE0 single points without and with spin–orbit coupling, in the DFT code, 2 runs (6 to 10 atoms): 14 to 77 s each on 4 vCPUs (AMD EPYC).", "CCSD(T) in a triple-zeta basis, and MP2 in a quadruple-zeta one, in the DFT code (6 atoms): 469 s on 16 vCPUs (AMD EPYC).", "CCSD(T) in a triple-zeta basis, and MP2 in a quadruple-zeta one, in the DFT code (10 atoms): 66 s on 8 vCPUs (AMD EPYC).", "PBE0-D3(BJ) single points of the two unrelaxed fragments, in the DFT code (6 atoms): 20 s on 8 vCPUs (AMD EPYC)."]}